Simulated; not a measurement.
{"formula": "Pt2Al3", "space_group": "P-3m1", "property": "relaxed structure and ground state", "method": {"name": "rVV10", "program": "VASP 6.6.1", "in_general": "The crystal is relaxed with density functional theory in VASP, a plane-wave PAW code, using rVV10, a nonlocal van der Waals functional, with spin. DFT starts from a learned potential's guess (PET-MAD or PET-OMat) where that lies near the starting structure, and from the starting structure too where the guess goes far. A few collinear magnetic orders are tried wherever a moment survives, and the relaxation keeps the starting symmetry unless such an order lowers it. All this is at 0 K, for perfectly ordered crystals, without zero-point energy, spin–orbit coupling or a Hubbard U. VASP gives the energies, forces and stresses, and our own optimiser moves the atoms and the cell, with the stress corrected for the finite cutoff."}, "structure": {"cell": {"a": 4.264, "c": 5.29}, "sites": [["Pt", "2d", "1/3", "2/3", 0.1703], ["Al", "1a", 0, 0, 0], ["Al", "2d", "1/3", "2/3", 0.6476]], "relaxed_in": "rVV10", "starting_structure": "a calculated one from the Materials Project", "before_relaxation": {"space_group": "P-3m1", "cell": {"a": 4.207, "c": 5.189}, "sites": [["Pt", "2d", "1/3", "2/3", 0.1661], ["Al", "1a", 0, 0, 0], ["Al", "2d", "1/3", "2/3", 0.6468]]}}, "values": {"volume_Å3_per_atom": 16.66, "density_g_per_cm3": 9.39, "formation_energy_eV_per_atom": -0.931, "band_gap_eV": 0.0, "magnetic_order": "none"}, "notes_on_the_results": {"notes": ["Relaxed Pt₂Al₃: space group P-3m1, 5 atoms in the primitive cell, 16.66 Å³ per atom, 9.39 g/cm³", "Neighbours: Pt has 8 Al at 2.52 to 2.77 Å. Al1 has 6 Pt at 2.62 Å and 6 Al at 3.09 Å. Al2 has 5 Pt (1 at 2.52, 3 at 2.64 and 1 at 2.77 Å) and 6 Al (3 at 2.92 and 3 at 3.09 Å). The shortest Pt–Pt distance is 3.05 Å.", "Formation energy: −0.931 eV per atom, from fcc Pt (space group Fm-3m) and fcc Al (space group Fm-3m).", "Magnetism: no moments. No lower state came from starting with parallel spins.", "Band gap (rVV10): none, so it is a metal. The density of states at the Fermi level, averaged over about 0.1 eV, is 0.19 per eV per atom."]}, "run_times": {"this_calculation": ["VASP, rVV10 single point, 4 runs (5 atoms): from 21 s (72 k-points, spin-polarised, light settings) to 41 s (800 k-points) on 16 vCPUs, summing to 2.0 min.", "The learned potential PET-OMat, finite-difference Hessian to precondition DFT's relaxation (5 atoms): 12 s on 4 vCPUs (AMD EPYC).", "VASP, rVV10 relaxation (5 atoms, 288 k-points, 4 steps): 96 s on 16 vCPUs (AMD EPYC).", "VASP, rVV10 single point with band energies (5 atoms, 486 k-points, bands at 170 k-points): 58 s on 16 vCPUs (AMD EPYC).", "Together these used 74 vCPU-minutes."]}}